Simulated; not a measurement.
{"formula": "AcAgHg", "space_group": "P-6m2", "property": "orbital make-up of the electronic states", "method": {"name": "r²SCAN, with Löwdin's projections of the states", "program": "our DFT code", "known_error": "In our tests on 61 crystals, our DFT code and VASP agreed within 0.05 eV on a centre and 1 point on a share nine times in ten, but another choice of orbitals often changes a share by 10 to 60% of itself, and typically moves a centre by 0.1 eV, or by 0.3 for an early metal's d and 0.7 for a metal's p."}, "notes": ["Our DFT code projects the states on free atoms' orbitals, made orthogonal by Löwdin's method, and our own script averages over energy, so counts and shares are approximate.", "A shell's centre is the mean energy of the middle 80% of its filled states, over all its element's atoms, and its marks are the means around their 10% and 90% points. Its count includes its share of the bonds, so a formally empty shell has one too.", "Energies are from the Fermi level, and states are counted down to −12 eV, or −17 for Ac 6d and Hg 5d. A shell may have gaps between its marks, so its centre is a mean and needn't be a level. Weight in a distant band can pull a mark far out, and the centre too.", "Densities of states are of both spins, and are converged to about 5%, except beside narrow peaks and in dips. Those at the Fermi level are averaged over about 0.1 eV, so beside a steep edge they take in its tail.", "The rest of the states lies in shells that aren't named, such as most elements' outer s, or in no orbital, as between the atoms. Most metals' empty p shells aren't projected on, so their neighbours' counts and shares take in part of that weight.", "The d shell of Ac is wide enough to take in part of the neighbours' states, so its weight in the filled states and at the Fermi level can be too high.", "The f shell of Ac is empty in the free atom, so its count is mixed in from other states, and its weight in the filled states and at the Fermi level depends much on the projection.", "These states are calculated without spin–orbit coupling, which would split Hg 5d."], "values": {"filled_shells": {"Ac 6d": {"electrons_per_atom": 2.5, "centre_eV": -2.27, "lower_mark_eV": -6.6, "upper_mark_eV": -0.2}, "Ac 5f": {"electrons_per_atom": 0.4, "centre_eV": -2.4, "lower_mark_eV": -6.9, "upper_mark_eV": -0.2}, "Ag 4d": {"electrons_per_atom": 9.8, "centre_eV": -4.96, "lower_mark_eV": -5.7, "upper_mark_eV": -4.5}, "Hg 5d": {"electrons_per_atom": 9.9, "centre_eV": -7.79, "lower_mark_eV": -8.0, "upper_mark_eV": -7.3}}, "states_at_the_fermi_level_per_eV_per_atom": 0.56, "mean_states_per_eV_per_atom_in_ranges_from_the_fermi_level": {"−1.5 to 0 eV": 0.49, "−0.3 to 0 eV": 0.61, "0 to 0.3 eV": 0.56, "0 to 1.5 eV": 0.68}, "shares_at_the_fermi_level_percent": {"Ac 6d": 57, "Ac 5f": 11, "Ag 4d": 2, "Hg 5d": 1, "the rest": 29}, "states_at_the_fermi_level_per_eV_per_atom_of_its_element": {"Ac 6d": 0.96, "Ac 5f": 0.18, "Ag 4d": 0.03, "Hg 5d": 0.014}}, "structure": {"cell": {"a": 4.962, "c": 3.921}, "sites": [["Ac", "1a", 0, 0, 0], ["Ag", "1d", "1/3", "2/3", 0.5], ["Hg", "1f", "2/3", "1/3", 0.5]], "relaxed_in": "r²SCAN", "starting_structure": "a calculated one from the Open Quantum Materials Database"}, "ground_state": {"method": "r²SCAN", "program": "our DFT code", "energy_above_hull_meV_per_atom": 0, "magnetic_order": "none"}, "notes_on_the_results": {"notes": ["Within 1.5 eV of the Fermi level the density of states, per eV and atom and averaged over about 0.1 eV, is highest (1.03) at +0.60 eV. It stays above half of that from −0.93 to +1.23 eV. Within 1.5 eV of the Fermi level it is lowest (0.20) at −1.35 eV."]}, "run_times": {"this_property": ["Our DFT code, r²SCAN single point with density of states (3 atoms, 576 k-points, 3,825-point k-mesh for the density of states): 53 s on 4 vCPUs (Intel Xeon)."]}}